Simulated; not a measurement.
{"title": "Diffusion of Mo through IrSi, by Ir vacancies", "series": ["Guests in IrSi, on the Ir site", "Mo in silicides, on a metal's site"], "method": "Plane-wave PAW DFT in our DFT code, in a neutral periodic cell of the ideal crystal, of fixed size, at 0 K, with no zero-point energy or spin–orbit coupling. The learned potential PET-OMat-S 1.0 proposed starting structures, and gives none of the values. r²SCAN relaxed them with quicker settings: a 2×2×2 k-mesh, a smearing of 0.2 eV, coarser grids, larger cores for a host's late metals, and plane waves that fade out around 390 eV. r²SCAN's energies are single points at those structures, on a 6×6×5 mesh (interpolated from a coarser one) with that cutoff at 570 eV and a search for lower electronic and magnetic states, and are extrapolated from a smearing of 0.1 eV to none. PBEsol, RPBE and optB86b-vdW gave single points on the coarse mesh, with spin only where r²SCAN has moments and with those structures stretched to each one's own lattice, and take r²SCAN's correction for the mesh.", "search": "The potential found 20 forms and tried 102 paths between them. r²SCAN then made 20 relaxations, screened the saddles that could matter by single points, and made 22 climbing-image elastic bands, from bent starts. No saddle's vibrations were calculated. The search allows one vacancy, within 5.1 Å of the guest, and at most one host atom on a wrong site, so it leaves out clusters of vacancies. This is diffusion through the perfect lattice, while in a real film grain boundaries are often much faster.", "definitions": "The migration barrier is the highest saddle of the lowest path found on which the guest can travel without end, over the defect's lowest form. The pair has to travel as a whole, so the vacancy must also get round the guest, or leave it and come back. A binding energy is positive where the two attract. The activation energies are the highest saddle over the lone guest on its site, with and without the cost of making the vacancy, and hold at low temperature while few guests are paired. But where a vacancy costs less than the binding energy, most guests on these sites are paired in equilibrium, so the one with equilibrium vacancies counts from the pair, and equals the migration barrier. Clusters aren't allowed for. A guest that prefers another sort of site has to pay that difference too. A removed host atom goes to a reservoir at either of two limits. Each is where the host meets that pure element (face-centred cubic Ir; diamond-cubic Si) or, if that comes first, where the other element's vacancies cost nothing. Each method has its own limits, which are named as in r²SCAN. These are outer bounds, which ignore antisites, the host's other compounds and any that the guest would form. A relaxation volume is by how much the defect would swell the crystal at a fixed shape (which the bulk modulus also assumes), and directions are on the conventional cell's three axes.", "known_errors": "Against measurements, the main method's activation energies with equilibrium vacancies, taken at a pure element's chemical potential or midway between the two and not at these records' narrower limits, were 51% off on average (2.25 eV, and at worst 101% too high, for Mo in MoSi₂) for 10 cases in TiC, ZrC, NbC, NiAl, MoSi₂, TiSi₂, CoSi₂ and TiN, and 9 were too high. That misses our mark for the values. The other functionals erred alike. The cell's size and the search's limits explain a part. The rest, which wasn't tested, is probably that real samples are off stoichiometry, and diffuse by clusters of defects or along boundaries. So diffusion in a real film may be many decades faster. The barrier wasn't checked apart from the other terms. In tests, a final mesh 1.6 times as dense moved 9 barriers by 0.01 eV on average (0.4% of their size, and 0.03 eV at most), and 21 vacancies' formation energies by 0.03 eV on average (1.4% of their size, and 0.13 eV at most). Cells of twice the size moved 14 barriers by 0.09 eV on average (3.0% of their size, and 0.39 eV at most), and 12 vacancies' formation energies by 0.07 eV on average (2.3% of their size, and 0.29 eV at most). VASP in our DFT code's place moved 7 barriers by 0.01 eV on average (0.3% of their size, and 0.02 eV at most), and 4 vacancies' formation energies by 0.01 eV on average (0.3% of their size, and 0.02 eV at most). The search can miss a lower path or form. Of 53 routes that a test searched again, twice as hard and with other potentials, 4 ended with a saddle or a resting form over 0.1 eV lower, and 2 with one that much higher, by up to 23% of the barrier. Binding energies are less sure in proportion. The denser mesh moved 7 of them by 0.03 eV on average (9% of their size, and 0.06 eV at most), and the larger cells moved 10 by 0.04 eV (10%, and 0.14 eV at most).", "doubts": ["Some of these results are doubtful; see the notes after them."], "host": {"name": "IrSi", "structure": "MnP type", "space_group": "Pnma (62)", "r²SCAN lattice constants, Å": [5.54, 3.259, 6.265], "r²SCAN bulk modulus, GPa": 242, "supercell": "96 sites, at least 11.61 Å from their images", "formation energy, eV per atom": {"r²SCAN": -0.73, "PBEsol": -0.73, "RPBE": -0.66, "optB86b-vdW": -0.65}, "r²SCAN mean Bader charges, e": {"Ir": -1.32, "Si": 1.32}, "r²SCAN chemical potentials, in eV from the pure elements'": {"Ir-rich": {"Ir": 0.0, "Si": -1.46}, "Si-rich": {"Ir": -1.46, "Si": 0.0}}}, "values": {"migration barrier, eV": {"r²SCAN": 2.81, "PBEsol": 2.98, "RPBE": 2.57, "optB86b-vdW": 2.7}, "vacancy's formation energy, eV": {"against pure Ir": {"r²SCAN": 1.83, "PBEsol": 1.8, "RPBE": 1.65, "optB86b-vdW": 1.65}, "Ir-rich": {"r²SCAN": 1.83, "PBEsol": 1.8, "RPBE": 1.65, "optB86b-vdW": 1.65}, "Si-rich": {"r²SCAN": 0.37, "PBEsol": 0.34, "RPBE": 0.32, "optB86b-vdW": 0.36}}, "activation energy with equilibrium vacancies, eV": {"Ir-rich": {"r²SCAN": 4.52, "PBEsol": 4.63, "RPBE": 4.11, "optB86b-vdW": 4.24}, "Si-rich": {"r²SCAN": 3.06, "PBEsol": 3.17, "RPBE": 2.78, "optB86b-vdW": 2.95}}, "binding energy of the lowest pair, eV": {"r²SCAN": 0.12, "PBEsol": 0.16, "RPBE": 0.11, "optB86b-vdW": 0.11}, "activation energy at a fixed concentration of vacancies, eV": {"r²SCAN": 2.69, "PBEsol": 2.83, "RPBE": 2.46, "optB86b-vdW": 2.59}, "r²SCAN binding energy of a pair 4.48 Å apart, partly with the quicker settings, eV": 0.01, "the path's highest hop that moves the guest": {"in which": "the guest moves 2.05 Å", "its top over the lowest pair, eV": {"r²SCAN": 2.64, "PBEsol": 2.98, "RPBE": 2.57, "optB86b-vdW": 2.7}}, "directions": "That barrier is for travel along [0 1 0] or any equivalent. A vacancy that goes further than 5.1 Å from the guest wasn't tried, and might open more directions at that barrier.", "migration barrier within the (1 0 0) plane or any equivalent (an upper bound), eV": {"r²SCAN": 3.23, "PBEsol": 3.26, "RPBE": 2.83, "optB86b-vdW": 2.84}, "migration barrier in all three dimensions (an upper bound), eV": {"r²SCAN": 3.28, "PBEsol": 3.38, "RPBE": 3.02, "optB86b-vdW": 3.07}, "agreement": "r²SCAN, PBEsol, RPBE and optB86b-vdW put the migration barrier from 2.57 to 2.98 eV, a spread of 15% of r²SCAN's value."}, "rates": {"about": "Each is log₁₀ of a rate in s⁻¹, as ν exp(−E/kT) with that functional's energy. ν is 3.2 THz, the frequency in a sine-shaped well of the limiting hop's r²SCAN height, length and mass. That leaves out the entropy and the number of equivalent hops, which can add two or more decades, and an error of 0.1 eV is 0.75 decades at 400 °C.", "one pair's passages over the highest saddle": {"100 °C": {"r²SCAN": -25.4, "PBEsol": -27.8, "RPBE": -22.2, "optB86b-vdW": -24.0}, "400 °C": {"r²SCAN": -8.5, "PBEsol": -9.8, "RPBE": -6.7, "optB86b-vdW": -7.7}, "800 °C": {"r²SCAN": -0.7, "PBEsol": -1.5, "RPBE": 0.4, "optB86b-vdW": -0.2}}}, "the lowest form, in r²SCAN": {"form": "The guest is on a site of Ir, 0.05 Å from its centre. Empty site: Ir (4.1 Å from the guest).", "guest's nearest atoms' distances, Å": {"Si": [2.46, 2.49, 2.55, 2.58, 2.61, 2.62], "Ir": [2.74, 2.87, 2.96, 2.98, 3.12, 3.19]}, "guest's Bader charge, e": 0.61, "guest's Bader volume, Å³": 14.2, "guest's moment, μB": 0.75, "relaxation volume, Å³": -2.1, "atoms around the guest (x y z from it, Å)": "Si -1.13 1.56 1.53; Si -1.07 -1.63 1.55; Si 0.94 0.02 2.37; Si -1.90 0.00 -1.74; Si 1.77 -1.71 -0.88; Si 1.81 1.69 -0.83; Ir 2.68 -0.05 0.57; Ir -2.81 0.00 0.57; Ir -0.05 1.61 -2.48; Ir -0.05 -1.58 -2.53; Ir -0.02 3.12 0.13; Ir -0.03 -3.19 0.05"}, "the highest saddle, in r²SCAN": {"on a hop in which": "an atom of Ir moves 2.65 Å", "guest's nearest atoms' distances, Å": {"Si": [2.33, 2.47, 2.53, 2.54, 2.56, 2.66], "Ir": [2.85, 2.87, 3.0, 3.03]}, "guest's Bader charge, e": 0.41, "guest's Bader volume, Å³": 14.4, "guest's moment, μB": 0.0, "relaxation volume, Å³": 0.3, "atoms around the guest (x y z from it, Å)": "Si 1.03 -1.08 1.79; Si -0.96 1.48 1.73; Si 1.75 1.55 -0.95; Si -1.86 -0.11 -1.72; Si -1.25 -1.77 1.37; Si 1.78 -1.76 -0.89; Ir 2.80 0.02 0.56; Ir -2.80 0.01 0.60; Ir -0.05 1.44 -2.63; Ir -0.01 3.03 0.03; Ir -0.03 -1.68 -2.55; Ir 1.03 0.88 3.06; Ir -0.03 -3.37 0.02"}, "path": {"about": "Energies here are r²SCAN's with the quicker settings, over form A, which is the lowest with the final ones. These hops can be repeated without end, and each round advances the guest by 1.63 Å along [0 1 0] on average.", "forms": {"A": {"energy, eV": 0.0, "form": "The guest is on a site of Ir, 0.05 Å from its centre. Empty site: Ir (4.1 Å from the guest)."}, "B": {"energy, eV": 2.59, "form": "The guest lies off the sites, 1.35 Å from the nearest. Empty or shared sites: Si (1.4 Å from the guest), Si (1.4 Å from the guest), Ir (2.0 Å from the guest), Ir (2.0 Å from the guest). An atom of Si (2.3 Å from the guest) lies off the sites, 2.18 Å from an atom of Ir. An atom of Si (2.3 Å from the guest) lies off the sites, 2.18 Å from an atom of Ir."}, "C": {"energy, eV": 0.11, "form": "The guest is on a site of Ir, 0.1 Å from its centre. Empty site: Ir (4.5 Å from the guest)."}, "D": {"energy, eV": 0.42, "form": "The guest is on a site of Ir, 0.23 Å from its centre. Empty site: Ir (2.7 Å from the guest)."}}, "hops": [{"from": "A", "to": "B", "in which": "the guest moves 2.05 Å", "top, eV": 2.71}, {"from": "B", "to": "A", "in which": "the guest moves 2.05 Å", "top, eV": 2.71}, {"from": "A", "to": "C", "in which": "an atom of Ir moves 2.65 Å", "top, eV": 2.85}, {"from": "C", "to": "D", "in which": "an atom of Ir moves 2.96 Å", "top, eV": 2.7}, {"from": "D", "to": "C", "in which": "an atom of Ir moves 2.96 Å", "top, eV": 2.7}, {"from": "C", "to": "A", "in which": "an atom of Ir moves 2.65 Å", "top, eV": 2.85}]}, "notes_on_the_results": {"doubts": ["A host atom's hop limits the path, and atoms can take wrong sites well under its top. Cycles with two host atoms on wrong sites weren't tried, so the barrier is an upper bound."]}, "run_times": ["r²SCAN relaxation of the perfect supercell, in our DFT code (96 atoms): 40 s on 16 vCPUs (AMD EPYC).", "r²SCAN single points at the full cutoff, on the fine mesh with a search for lower electronic states, and on the coarse mesh, in our DFT code, 14 runs (95 to 96 atoms): 27 to 37 s each on one H100.", "single points in PBEsol, RPBE, optB86b-vdW, in our DFT code, 4 runs (95 to 96 atoms): 10 to 222 s each on one H100.", "relaxations of a reference crystal or molecule in each functional, in our DFT code, 8 runs (1 to 8 atoms): 8 to 105 s each on 8 vCPUs (AMD EPYC, Intel Xeon).", "a search for forms and paths with the learned potential PET-OMat-S 1.0, which only proposes structures (95 atoms): 1,071 s on 8 vCPUs (AMD EPYC).", "a stretch of the search for the lowest path, which is many r²SCAN relaxations and elastic bands, in our DFT code (95 atoms): 889 s on one H100.", "a search for single sites' forms with the learned potential PET-OMat-S 1.0, which only proposes structures, 2 runs (95 to 96 atoms): 101 to 237 s each on 4 vCPUs (AMD EPYC, Intel Xeon).", "r²SCAN relaxations of one site, in our DFT code, 2 runs (95 to 96 atoms): 61 to 220 s each on 8 vCPUs (AMD EPYC, AMD EPYC 9755)."]}